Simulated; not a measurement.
{"series": "Capture at the levels of Li_Ga–Li_i in β-Ga₂O₃", "what_changes": "the charge", "about": "These values are gathered from the members' own records, and the series may have further members that aren't given here. A pair of members is compared in the methods that have both. The methods disagree on it if two put it in opposite orders, each by more than any stated margin, and it's otherwise too close to tell if one is within that margin. Signs are counted likewise. A percentage is null where the mean size is within the margin. Agreement between methods doesn't show that they're right.", "quantities": [{"quantity": "the level above the valence band, in eV", "methods_and_checks": ["DFT, in supercells of 120 to 224 sites, with the screened hybrid HSE06, r²SCAN with 1/ε∞ of exact exchange (DD-r²SCAN), the middle-range hybrid HISS and plain r²SCAN. Each has its own band edges and its own curves, along the line between the two charges' minima. A small v is a vacancy. HSE06's levels passed their lab check, missing 55 measured ones, mostly in Si, Ge and GaN, by 0.13 eV on average (10% of the gap), while HISS's and r²SCAN's failed it. HSE06's differences within a host missed by 0.14 eV, nearly their own mean size, its only three in oxides were about 0.4 eV too shallow, and no gate oxide or silicon nitride was checked."], "members": [{"member": "(+2/+1)", "note": "It lies on site 1 of Ga's 2 kinds (4 O at a mean 1.84 Å in the crystal). Its own record has further notes. It's outside the gap in r²SCAN. The search for starts, in HSE06 or r²SCAN, met a state well under its own lowest Li_Ga–Li_i(+2), at this charge or another, in which the host had rearranged further or another defect had formed. That state wasn't taken as a start.", "HSE06": 0.67, "DD-r²SCAN": 1.09, "HISS": 1.23, "r²SCAN": -0.48}, {"member": "(+1/0)", "note": "It lies on site 1 of Ga's 2 kinds (4 O at a mean 1.84 Å in the crystal). Its own record has further notes.", "HSE06": 1.01, "DD-r²SCAN": 1.77, "HISS": 1.58, "r²SCAN": 0.3}, {"member": "(0/-1)", "note": "It lies on site 2 of Ga's 2 kinds (6 O at a mean 2.00 Å in the crystal). Its own record has further notes.", "HSE06": 1.01, "DD-r²SCAN": 1.75, "HISS": 1.54, "r²SCAN": 0.37}], "agreement": {"margin": 0.03, "DD-r²SCAN against HSE06": {"on_each_member's_sign": {"agree": 3, "disagree": 0}, "on_each_pair's_order": {"disagree": 0}, "mean_difference": 0.64, "mean_absolute_difference_as_percent_of_the_mean_size": 71.4, "mean_absolute_difference_in_changes_between_members_as_percent_of_their_mean_size": 100.0}, "HISS against HSE06": {"on_each_member's_sign": {"agree": 3, "disagree": 0}, "on_each_pair's_order": {"disagree": 0}, "mean_difference": 0.553, "mean_absolute_difference_as_percent_of_the_mean_size": 61.7, "mean_absolute_difference_in_changes_between_members_as_percent_of_their_mean_size": 11.8}, "r²SCAN against HSE06": {"on_each_pair's_order": {"disagree": 0}, "mean_difference": -0.833, "mean_absolute_difference_as_percent_of_the_mean_size": 92.9, "mean_absolute_difference_in_changes_between_members_as_percent_of_their_mean_size": 150.0}}}, {"quantity": "the mean of the two charges' relaxation energies, in eV", "methods_and_checks": ["DFT, in supercells of 120 to 224 sites, with the screened hybrid HSE06, r²SCAN with 1/ε∞ of exact exchange (DD-r²SCAN), the middle-range hybrid HISS and plain r²SCAN. Each has its own band edges and its own curves, along the line between the two charges' minima. A small v is a vacancy. These missed their lab check: 20 in HSE06, mostly in GaN, were too large by 0.17 eV on average (53% of their mean), as an offset and not a factor, though changes within a host were good to 28%."], "members": [{"member": "(+2/+1)", "note": "It lies on site 1 of Ga's 2 kinds (4 O at a mean 1.84 Å in the crystal). Its own record has further notes. HSE06's and HISS's rest on an extended curve.", "HISS": 3.32}, {"member": "(+1/0)", "note": "It lies on site 1 of Ga's 2 kinds (4 O at a mean 1.84 Å in the crystal). Its own record has further notes. r²SCAN's rests on an extended curve.", "HSE06": 1.19, "DD-r²SCAN": 1.36, "HISS": 1.42, "r²SCAN": 0.79}, {"member": "(0/-1)", "note": "It lies on site 2 of Ga's 2 kinds (6 O at a mean 2.00 Å in the crystal). Its own record has further notes. r²SCAN's rests on an extended curve.", "HSE06": 1.11, "DD-r²SCAN": 1.28, "HISS": 1.35, "r²SCAN": 0.66}]}, {"quantity": "the classical barrier to capturing an electron, in eV, where the level is in the gap and the curves give one under 2.5", "methods_and_checks": ["DFT, in supercells of 120 to 224 sites, with the screened hybrid HSE06, r²SCAN with 1/ε∞ of exact exchange (DD-r²SCAN), the middle-range hybrid HISS and plain r²SCAN. Each has its own band edges and its own curves, along the line between the two charges' minima. A small v is a vacancy. These missed their lab check: half of 16 in HSE06 were 0.12 to 2.3 eV where the measured activation energy is under 0.09, so a high one doesn't show that the real capture is slow."], "members": [{"member": "(+2/+1)", "note": "It lies on site 1 of Ga's 2 kinds (4 O at a mean 1.84 Å in the crystal). Its own record has further notes. HSE06's and HISS's rest on an extended curve.", "HSE06": 0.03, "HISS": 0.03}, {"member": "(+1/0)", "note": "It lies on site 1 of Ga's 2 kinds (4 O at a mean 1.84 Å in the crystal). Its own record has further notes. HSE06's, DD-r²SCAN's, HISS's and r²SCAN's rest on an extended curve."}, {"member": "(0/-1)", "note": "It lies on site 2 of Ga's 2 kinds (6 O at a mean 2.00 Å in the crystal). Its own record has further notes."}]}, {"quantity": "the classical barrier to capturing a hole, in eV, where the level is in the gap and the curves give one under 2.5", "methods_and_checks": ["DFT, in supercells of 120 to 224 sites, with the screened hybrid HSE06, r²SCAN with 1/ε∞ of exact exchange (DD-r²SCAN), the middle-range hybrid HISS and plain r²SCAN. Each has its own band edges and its own curves, along the line between the two charges' minima. A small v is a vacancy. These missed their lab check: half of 16 in HSE06 were 0.12 to 2.3 eV where the measured activation energy is under 0.09, so a high one doesn't show that the real capture is slow."], "members": [{"member": "(+2/+1)", "note": "It lies on site 1 of Ga's 2 kinds (4 O at a mean 1.84 Å in the crystal). Its own record has further notes. HSE06's and HISS's rest on an extended curve."}, {"member": "(+1/0)", "note": "It lies on site 1 of Ga's 2 kinds (4 O at a mean 1.84 Å in the crystal). Its own record has further notes. DD-r²SCAN's, HISS's and r²SCAN's rest on an extended curve.", "HSE06": 0.0, "DD-r²SCAN": 0.06, "HISS": 0.01, "r²SCAN": 0.08}, {"member": "(0/-1)", "note": "It lies on site 2 of Ga's 2 kinds (6 O at a mean 2.00 Å in the crystal). Its own record has further notes. HSE06's, DD-r²SCAN's, HISS's and r²SCAN's rest on an extended curve.", "HSE06": 0.01, "HISS": 0.02, "r²SCAN": 0.02}]}]}